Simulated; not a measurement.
{"formula": "FeAl5", "space_group": "Pmma", "property": "orbital make-up of the electronic states", "method": {"name": "r²SCAN, with Löwdin's projections of the states", "program": "our DFT code", "known_error": "In our tests on 61 crystals, our DFT code and VASP agreed within 0.05 eV on a centre and 1 point on a share nine times in ten, but another choice of orbitals often changes a share by 10 to 60% of itself, and typically moves a centre by 0.1 eV, or by 0.3 for an early metal's d and 0.7 for a metal's p."}, "notes": ["Our DFT code projects the states on free atoms' orbitals, made orthogonal by Löwdin's method, and our own script averages over energy, so counts and shares are approximate.", "A shell's centre is the mean energy of the middle 80% of its filled states, over all its element's atoms, and its marks are the means around their 10% and 90% points. Its count includes its share of the bonds, so a formally empty shell has one too.", "Energies are from the Fermi level, and states are counted down to −12 eV, or −17 for Al 3p. A shell may have gaps between its marks, so its centre is a mean and needn't be a level. Weight in a distant band can pull a mark far out, and the centre too.", "Densities of states are of both spins, and are converged to about 5%, except beside narrow peaks and in dips. Those at the Fermi level are averaged over about 0.1 eV, so beside a steep edge they take in its tail.", "The rest of the states lies in shells that aren't named, such as most elements' outer s, or in no orbital, as between the atoms. Most metals' empty p shells aren't projected on, so their neighbours' counts and shares take in part of that weight.", "The remaining notes are on the crystal's structure and ground state.", "r²SCAN puts the magnetic metals Cr, Fe and Co too low in energy beside many of their compounds, so one that has been made can seem unstable, most of all where that element is among its competing phases.", "r²SCAN can give a metal moments that are too large, or that the real one lacks, and can choose the wrong order."], "caution": "The crystal's structure or ground state is in some doubt; see the notes after the results.", "values": {"filled_shells": {"Fe 3d": {"electrons_per_atom": 7.2, "centre_eV": -1.79, "lower_mark_eV": -3.6, "upper_mark_eV": -0.6}, "Al 3p": {"electrons_per_atom": 2.1, "centre_eV": -4.16, "lower_mark_eV": -8.5, "upper_mark_eV": -0.9}}, "states_at_the_fermi_level_per_eV_per_atom": 0.31, "mean_states_per_eV_per_atom_in_ranges_from_the_fermi_level": {"−1.5 to 0 eV": 0.62, "−0.3 to 0 eV": 0.32, "0 to 0.3 eV": 0.29, "0 to 1.5 eV": 0.39}, "shares_at_the_fermi_level_percent": {"Al 3p": 46, "Fe 3d": 34, "the rest": 21}, "states_at_the_fermi_level_per_eV_per_atom_of_its_element": {"Fe 3d": 0.63, "Al 3p": 0.17}}, "structure": {"cell": {"a": 8.212, "b": 3.192, "c": 6.895}, "sites": [["Fe", "2e", 0.25, 0, 0.1886], ["Al", "2a", 0, 0, 0], ["Al", "2e", 0.25, 0, 0.5506], ["Al", "2f", 0.25, 0.5, 0.9035], ["Al", "4j", 0.0465, 0.5, 0.3143]], "relaxed_in": "r²SCAN", "starting_structure": "a calculated one from the Alexandria database"}, "ground_state": {"method": "r²SCAN", "program": "our DFT code", "energy_above_hull_meV_per_atom": 84, "magnetic_order": "antiferromagnetic"}, "notes_on_the_results": {"notes": ["Within 1.5 eV of the Fermi level the density of states, per eV and atom and averaged over about 0.1 eV, is highest (0.98) at the lower end of that range. Within 1.5 eV of the Fermi level it is lowest (0.23) at +0.35 eV.", "The remaining notes are on the crystal's structure and ground state.", "Another structure of this formula, one from Alexandria in space group I4/mcm, lies 31 meV per atom below the crystal."]}, "run_times": {"this_property": ["Our DFT code, r²SCAN single point with density of states (12 atoms, 275 k-points, 1,680-point k-mesh for the density of states, spin-polarised): 59 s on 16 vCPUs (AMD EPYC)."]}}